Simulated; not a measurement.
{"formula": "HgSe", "space_group": "F-43m", "property": "dilute substitutional solute", "of": {"solute": "Ta"}, "method": {"name": "r²SCAN+rVV10 supercell, relaxed in a fixed cell and corrected for its strain", "program": "dft", "known_error": "In pure non-magnetic metals, plain r²SCAN missed 22 measured heats of solution by 0.13 eV on average and up to 0.5, 32 changes of volume by 0.6 Å³ and up to 3.8, with transition metals' the worst, and 18 bindings with a vacancy by 0.07 eV and up to 0.2, and all three heats at saturation were 0.3 to 0.7 eV too high; no compound was checked."}, "notes": ["One atom of Ta took the place of one of Hg or Se in a supercell of 54 atoms that repeats every 13.0 Å, and the atoms were relaxed in the fixed cell. Each of two unlike sites was calculated.", "The values leave out spin–orbit coupling.", "The remaining notes are on the crystal's structure and ground state.", "A real form can lie above another if it is made at high pressure or temperature. DFT can also misrank two forms, as r²SCAN puts rutile above anatase, and hcp Co above bcc."], "caution": "Some of these results are doubtful; see the notes after them.", "values": {"heat_of_solution_from_its_element_eV": null, "heat_of_solution_at_saturation_eV": null, "change_of_volume_Å3_per_solute_atom": null}, "structure": {"cell": {"a": 6.145}, "sites": [["Hg", "4a", 0, 0, 0], ["Se", "4c", 0.25, 0.25, 0.25]], "relaxed_in": "r²SCAN+rVV10", "starting_structure": "a measured one from the Crystallography Open Database"}, "ground_state": {"method": "r²SCAN+rVV10", "program": "dft", "energy_above_hull_meV_per_atom": 24, "magnetic_order": "none"}, "notes_on_the_results": {"notes": ["With the Ta on Hg, a check fails. It seems to shift the Fermi level of so small a supercell, which can make its energy far too high. So the numbers below are only as calculated, and none counts as a value.", "Its heat of solution on Hg is 0.22 eV, counted from bcc Ta (space group Im-3m). That is for the growth of the host that favours the solute most, with a chemical potential, counted from the element at 0 K, of −0.46 eV for Hg, in equilibrium with elemental Se. The heat would be 2.16 eV on Se, in the growth that favours each. So those differences needn't be site preferences. The Ta prefers the site of Hg to that of Se by 2.39 eV where the host is grown poorest in Hg, and the site of Hg to that of Se by 1.48 eV where it is poorest in Se. At saturation the heat on Hg is 2.58 eV, with chemical potentials, counted from the elements at 0 K, of −1.90 eV for Ta and 0.00 eV for Hg, in equilibrium with elemental Hg and solid TaSe₂ from the Materials Project. The higher the heat at saturation, the less dissolves.", "With the Ta on Hg, relaxing moves the nearest atoms: 4 Se by 0.19 Å inwards. The Ta stays on the site, and as nearest neighbours has 4 Se at 2.47 Å. By the cell's stress and the host's bulk modulus, each atom of Ta would swell the crystal by 7.8 Å³, or 27% of a mean atom's volume. The Ta has a moment of 0.72 μB. A real solute's may fluctuate or be screened, which this calculation can't show, and its size and heat depend on it. The cell has a net moment of 1.79 μB, along the solute's.", "With the Ta on Se, a check fails. Of the 37 atoms over 5.1 Å away, it moves 8 by more than the 0.5 Å that is allowed. The largest such move is Hg's 0.91 Å, so the supercell may be too small for it, or the crystal unstable. It seems to shift the Fermi level of so small a supercell, which can make its energy far too high. That bears only on a much dearer site's figure.", "No site between the atoms was calculated. Each cell was relaxed again after the Ta had been pushed 0.3 Å off its place, so that no symmetry could hold it. That lowered the cell's energy by 3.79 eV for the lone Ta on Se, and the results above are for that form. A lower form may still have been missed. Zero-point motion and the entropy of vibrations are left out.", "Only the neutral solute was calculated. The host's bands only touch or overlap slightly, so the real crystal may have a gap, and a charged solute may then cost less.", "The remaining notes are on the crystal's structure and ground state.", "The crystal lies 24 meV per atom above another structure of this formula, one from the Materials Project in space group P3_221.", "The ground state's bands, in r²SCAN+rVV10, touch or overlap only slightly, and that functional can close a real gap."]}, "run_times": {"this_property": ["Choice of a supercell: 4 s on 16 vCPUs (AMD EPYC).", "r²SCAN+rVV10 single point, 3 runs (2 atoms, 15×15×15 k-mesh): 6 s each on 4 vCPUs (AMD EPYC), summing to 18 s.", "r²SCAN+rVV10 single point, 6 runs (54 atoms): from 27 s (2×2×2 k-mesh, spin-polarised) to 7.2 min (5×5×5 k-mesh) on 16 vCPUs (AMD EPYC), summing to 15 min.", "r²SCAN+rVV10 relaxation in a fixed cell, 10 runs (54 atoms, 2×2×2 k-mesh): from 17 s (3 steps) to 19 min (spin-polarised, 44 steps) on 16 vCPUs, summing to 42 min.", "Together these used 15 vCPU-hours.", "Its runs, timed or not, include those on the perfect crystal, but not any shared ones behind its elements' energies and its competing phases."]}}